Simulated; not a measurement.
{"formula": "K3Cu2Br2Cl5", "space_group": "I4/mmm", "property": "band gap", "method": {"name": "HSE06, without phonons or spin–orbit coupling", "program": "dft", "known_error": "In our tests HSE06 closed several narrow gaps, of up to 0.3 eV, and an optical one of 0.75 eV. A zero can also be false where the real crystal has a lower symmetry."}, "notes": ["The calculation keeps the crystal's symmetry, so it could miss a gap that needs orbitals or charges to order, or atoms to pair."], "caution": "The crystal's structure or ground state is in some doubt; see the notes after the results.", "structure": {"cell": {"a": 4.793, "c": 25.383}, "sites": [["K", "2a", 0, 0, 0], ["K", "4e", 0, 0, 0.1762], ["Cu", "4e", 0, 0, 0.4059], ["Br", "4e", 0, 0, 0.3056], ["Cl", "2b", 0, 0, 0.5], ["Cl", "8g", 0, 0.5, 0.0912]], "relaxed_in": "r²SCAN+rVV10", "starting_structure": "a calculated one from the Alexandria database"}, "values": {"band_gap_eV": 0.0}, "ground_state": {"method": "r²SCAN+rVV10", "program": "dft", "energy_above_hull_meV_per_atom": 5, "band_gap_eV": 0.0, "magnetic_order": "none"}, "notes_on_the_results": {"notes": ["The remaining notes are on the crystal's structure and ground state.", "By the formula's charges, there are holes on its Cu or its anions, which r²SCAN+rVV10 may spread too far. So the real crystal may have moments or a gap, as most other salts with such holes do in our calculations."]}, "run_times": {"this_property": ["HSE06 single point with band energies (12 atoms, 64 k-points, bands at 3 k-points): 37 s on 16 vCPUs (Intel Xeon).", "HSE06 single point (12 atoms, 64 k-points): 16 s on 16 vCPUs (Intel Xeon).", "Together these used 14 vCPU-minutes."]}}